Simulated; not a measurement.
{"formula": "Sr3Au2Sn", "space_group": "P4/mmm", "property": "electric field gradients and quadrupole couplings", "method": {"name": "r²SCAN", "program": "dft", "known_error": "These runs use's own PAW data, which differ from the ground state's."}, "notes": ["The gradients are for atoms at rest. Vzz is the tensor's principal value of largest size. A coupling is the size of eQVzz/h, for the isotope's tabulated quadrupole moment Q (Stone, IAEA, INDC(NDS)-0833, 2021). A site's number counts its element's sites in the structure's order.", "Spin–orbit coupling is left out, which can move the gradients at and beside Au and Sn. In our tests it moved some heavy elements' by next to nothing, and Bi's in Bi₂Se₃ by over half."], "caution": "Some of these results are doubtful; see the notes after them.", "values": {"sites": {"Sr1": {"Vzz_1e21_V_per_m2": -1.14, "asymmetry": 0.0, "isotope": "87Sr", "quadrupole_coupling_size_MHz": 8.41, "highest_NQR_line_MHz": 1.4}, "Sr2": {"Vzz_1e21_V_per_m2": -0.79, "asymmetry": 0.0, "isotope": "87Sr", "quadrupole_coupling_size_MHz": 5.82, "highest_NQR_line_MHz": 0.97}, "Au": {"Vzz_1e21_V_per_m2": 5.52, "asymmetry": 0.0, "Vzz_axis": "along c", "isotope": "197Au", "quadrupole_coupling_size_MHz": 73.0, "highest_NQR_line_MHz": 36.5}, "Sn": {"Vzz_1e21_V_per_m2": -19.2, "asymmetry": 0.0}}}, "structure": {"cell": {"a": 3.836, "c": 11.956}, "sites": [["Sr", "1a", 0, 0, 0], ["Sr", "2g", 0, 0, 0.3196], ["Au", "2h", 0.5, 0.5, 0.1582], ["Sn", "1d", 0.5, 0.5, 0.5]], "relaxed_in": "r²SCAN", "starting_structure": "a calculated one from the Alexandria database"}, "ground_state": {"method": "r²SCAN", "program": "dft", "energy_above_hull_meV_per_atom": 68, "magnetic_order": "none"}, "notes_on_the_results": {"notes": ["At Au, a coarser mesh of k-points changes the gradient by 10%.", "By Löwdin's projections in the DFT code, Au's d orbitals hold 9.72 electrons, and dxy + dx²−y² − (dxz + dyz)/2 − dz² is −0.01, with z along the axis of Vzz. These counts move charge from anions to cations, so they compare only between sites with like neighbours, and to about 0.03 electron. A positive imbalance makes Vzz more positive, but uneven p orbitals, which aren't counted, often outweigh it.", "The gradient at Au is less sure than the known error says. Those of linear gold(I) were 11 to 38% too small, and those of square-planar gold(III) up to 1.9 mm/s off, most of all where the measured one is near zero.", "At Sr1, Sr2 and Sn, a coarser mesh of k-points may change the gradient by up to a quarter, or by 0.04 × 10²¹ V/m² where it is small."]}, "run_times": {"this_property": ["r²SCAN single point with electric field gradients (6 atoms, 2,250 k-points): 49 s on 4 vCPUs (Intel Xeon).", "r²SCAN single point with electric field gradients on a coarser k-mesh as a check (6 atoms, 1,152 k-points): 41 s on 4 vCPUs (Intel Xeon).", "r²SCAN single point (6 atoms, 486 k-points): 19 s on 4 vCPUs (AMD EPYC).", "Together these used 7.3 vCPU-minutes."]}}